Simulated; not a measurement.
{"formula": "TaFeRuGa", "space_group": "F-43m", "property": "second-order optical susceptibility", "method": {"name": "r²SCAN perturbation theory to third order, for the electrons at low frequency with the ions held", "program": "The DFT code, with our own scripts for the figures over directions", "known_error": "The error of these figures isn't known, since our tests against measurement counted no such run."}, "notes": ["The response has local fields but no excitons, and keeps r²SCAN's own gap, which is about 0.3 eV on its k-mesh, though a mesh can miss the band edges.", "A direction in square brackets is a lattice vector's.", "The values leave out spin–orbit coupling.", "The remaining notes are on the crystal's structure and ground state.", "r²SCAN puts the magnetic metals Cr, Fe and Co too low in energy beside many of their compounds, so one that has been made can seem unstable, most of all where that element is among its competing phases.", "In an intermetallic compound, boride, carbide or silicide of a transition metal, the gap in r²SCAN can be too wide as well as too narrow."], "caution": "Some of these results are doubtful; see the notes after them.", "values": {"powder_d_pm_per_V": null, "largest_d_with_pump_and_harmonic_polarised_alike_pm_per_V": null}, "structure": {"cell": {"a": 6.025}, "sites": [["Ta", "4a", 0, 0, 0], ["Fe", "4c", 0.25, 0.25, 0.25], ["Ru", "4d", 0.75, 0.75, 0.75], ["Ga", "4b", 0.5, 0.5, 0.5]], "relaxed_in": "r²SCAN", "starting_structure": "a calculated one from the Open Quantum Materials Database"}, "ground_state": {"method": "r²SCAN", "program": "dft", "energy_above_hull_meV_per_atom": 66, "magnetic_order": "none"}, "notes_on_the_results": {"notes": ["This run failed a check, so its figures are only in these notes, as calculated, and aren't given as values. In r²SCAN the gap is only 0.28 eV, under our limit of 0.3 eV, below which a response of third order may be far off. In r²SCAN the least direct gap is only 0.34 eV, under our limit of 0.7 eV, below which a response of third order depends strongly on the gap, and may not be converged.", "d = χ⁽²⁾/2 in pm/V, with x, y and z along a, b and c: d₁₄ = +178, and symmetry gives the rest.", "Kurtz and Perry's root mean square over orientations, as for a powder, is 150 pm/V. With the pump and its harmonic polarised alike, d reaches 205 pm/V, along [111].", "The electrons' refractive index at low frequency is 5.632. Miller's ratio, the powder's d over the cube of the mean susceptibility of 30.7, is 0.005 pm/V. The run bounds its own numerical error at 0.08 pm/V in an entry of d."]}, "run_times": {"this_property": ["r²SCAN DFPT Raman tensors and χ⁽²⁾ with their ground state (4 atoms, 6×6×6 k-mesh, 13×13×13 k-mesh for the density and further k-points of its own for the field's response): 43 s on 16 vCPUs (AMD EPYC)."]}}